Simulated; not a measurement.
{"formula": "SiSeS", "space_group": "Ima2", "property": "band gap", "method": {"name": "HSE06, without phonons or spin–orbit coupling, but for the values that name the coupling", "program": "dft", "known_error": "In our tests on 150 semiconductors to which it gave 1 to 4 eV, HSE06 missed the measured gap by 0.3 eV on average, and was up to about 1 eV too narrow in ionic ones."}, "notes": ["HSE06's band edges were sought on its k-mesh, at points where the ground state's bands lie at or near their edges, and where its own levels pointed to a narrower gap. So a place that symmetry doesn't fix is usually taken from those bands, and is only rough.", "Coordinates of k are in the reciprocal axes of the conventional cell."], "structure": {"cell": {"a": 5.67, "b": 9.736, "c": 5.747}, "sites": [["Si", "4a", 0, 0, 0], ["Se", "4b", 0.25, 0.1278, 0.2209], ["S", "4b", 0.25, 0.6118, 0.2947]], "relaxed_in": "r²SCAN+rVV10", "starting_structure": "a calculated one from the Open Quantum Materials Database"}, "values": {"band_gap_eV": 3.21, "gap_type": "indirect", "valence_top_at": "near k = (0, 0, 0.57)", "conduction_bottom_at": "near k = (0.07, 1, 0)", "least_direct_gap_eV": 3.48, "least_direct_gap_at": "zone-boundary point k = (0, 1, 0)", "band_gap_with_spin_orbit_eV": 3.2}, "ground_state": {"method": "r²SCAN+rVV10", "program": "dft", "energy_above_hull_meV_per_atom": 18, "band_gap_eV": 2.54, "magnetic_order": "none"}, "notes_on_the_results": {"notes": ["The gap with spin–orbit coupling is HSE06's, less the 0.01 eV that the coupling takes from the gap in r²SCAN on this structure."]}, "run_times": {"this_property": ["HSE06 single point with band energies (6 atoms, 4×4×4 k-mesh, bands at 2 k-points): 12 s on 16 vCPUs (AMD EPYC).", "r²SCAN single point, 2 runs (6 atoms): 6 s (72 k-points) and 9 s (245 k-points) on 4 vCPUs (AMD EPYC).", "r²SCAN single point with band energies, 2 runs (6 atoms, 72 k-points): 7 s (bands at 11 k-points) and 11 s (bands at 78 k-points) on 4 vCPUs (AMD EPYC).", "r²SCAN+SOC single point with band energies (6 atoms, 72 k-points, with a search for the band edges over many further k-points): 14 s on 16 vCPUs (AMD EPYC).", "Together these used 9.1 vCPU-minutes.", "Of these, the runs added for a study of the band edges with spin–orbit coupling (methods run: r²SCAN, r²SCAN+SOC) used 5.9 vCPU-minutes.", "A calculation may also rest on runs that weren't added for it."]}}